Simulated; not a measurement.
{"formula": "K2La2IrO7", "space_group": "R-3c", "property": "Mössbauer parameters", "of": {"nucleus": "193Ir"}, "method": {"name": "r²SCAN", "program": "dft", "known_error": "These runs use the DFT code's usual PAW data, as the ground state did."}, "notes": ["The hyperfine field rests on the calculated magnetic order, leaves out its orbital and dipolar parts, which can be as large, and isn't given as a value. It has hardly been tested at this nucleus, and may be several times off.", "Spin–orbit coupling is left out, which can move the gradients at and beside Ir. In our tests it moved some heavy elements' by next to nothing, and Bi's in Bi₂Se₃ by over half.", "The gradients are those of the magnetic state, whose order, uneven filling of the orbitals or slight distortion can give a site a gradient or an asymmetry that the structure's symmetry forbids.", "The gradient at Ir depends on how its open d shell is filled, which spin–orbit coupling, left out here, can change. In our tests on four salts of Fe with nearly degenerate d orbitals, the splittings were mostly 1.6 to 3 times too large.", "The remaining notes are on the crystal's structure and ground state.", "With spin–orbit coupling a gap in r²SCAN is usually too narrow, so it needn't be nearer the real one than the gap without.", "The magnetic orders were compared without spin–orbit coupling, which is strong on Ir, and can change which is lowest.", "r²SCAN can choose the wrong magnetic order, or give one to a crystal that really has none."], "caution": "The crystal's structure or ground state is in some doubt; see the notes after the results.", "structure": {"cell": {"a": 5.718, "c": 38.526}, "sites": [["K", "12c", 0, 0, 0.087], ["La", "12c", 0, 0, 0.1915], ["Ir", "6b", 0, 0, 0], ["O", "6a", 0, 0, 0.25], ["O", "36f", 0.0159, 0.4417, 0.1941]], "relaxed_in": "r²SCAN", "starting_structure": "a guess, made by putting other elements into another crystal's structure, and relaxing or resizing it with learned potentials"}, "values": {"sites": {"Ir": {"isomer_shift_mm_per_s": 1.03, "quadrupole_splitting_mm_per_s": 0.64, "Vzz_1e21_V_per_m2": 4.13, "asymmetry": 0.04, "Vzz_axis": "along c", "contact_hyperfine_field_T": null}}}, "ground_state": {"method": "r²SCAN", "program": "dft", "energy_above_hull_meV_per_atom": 0, "magnetic_order": "antiferromagnetic"}, "notes_on_the_results": {"notes": ["The parameters are for atoms at rest. Velocities are for the γ ray of 73 keV. The splitting has the sign of eQVzz, for the ground level's tabulated quadrupole moment Q of +751 mb (Stone, IAEA, INDC(NDS)-0833, 2021).", "At Ir the calculation gives a contact hyperfine field of size 87.2 T.", "By Löwdin's projections in the DFT code, Ir's d orbitals hold 6.56 electrons, and dxy + dx²−y² − (dxz + dyz)/2 − dz² is −0.06, with z along the axis of Vzz. These counts move charge from anions to cations, so they compare only between sites with like neighbours, and to about 0.03 electron. A positive imbalance makes Vzz more positive, but uneven p orbitals, which aren't counted, often outweigh it.", "The isomer shift is against Ir metal, from the density at the nucleus by a straight line that is fitted to the measured shifts of 7 sites. So few sites make the known error itself unsure, and five of them are complex ions, which we calculated in salts of our own choice.", "The remaining notes are on the crystal's structure and ground state.", "The ground state's band edges weren't searched for again with spin–orbit coupling, so its gap with that may be too wide.", "Without a U, the gap in r²SCAN of a compound with moments on an open d shell can be several times too narrow."]}, "run_times": {"this_property": ["r²SCAN single point with electric field gradients (48 atoms, 72 k-points, spin-polarised): 2.0 min on 16 vCPUs (Intel Xeon).", "r²SCAN single point (48 atoms, 72 k-points, spin-polarised): 78 s on 16 vCPUs (AMD EPYC).", "Together these used 53 vCPU-minutes."]}}